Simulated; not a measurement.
{"formula": "GeO2", "space_group": "P3_121", "property": "a dopant's or impurity's charge states, levels and formation energy", "of": {"defect": "Si on Ge's site"}, "series": ["Guests on Ge's site in GeO2 (P3_121)", "Si on Ge's site in different crystals"], "results": {"r²SCAN": {"method": {"name": "r²SCAN supercell at one k-point, searched from several starting structures in PBEsol, corrected for its size, and set against HSE06's band edges, with the energies of the states that are stable or nearly so from a larger supercell of 162 atoms", "program": "VASP 6.6.1 for the supercells and the alignment of the band edges, and our DFT code for the host's permittivities, gap in HSE06 and competing phases, with our own scripts for the search, the relaxations and the size correction", "known_error": "As it's run here, against 16 measured levels of s and p elements on a site (12 in Si or Ge), this method was 0.09 eV off on average, or 7% of the gap (34% at worst), where guessing mid-gap is 31% off. That passed our mark. It gave no value for 2 more. The tests of the method as it's run here weren't blind: the calculation, and our rules for which values count, were refined after results on those cases had been seen, though nothing was fitted to them. Formation energies were checked only for 8 interstitial 3d metals in Si, and were 0.43 eV (16%) from measured ones on average, and mostly too low.", "formation_energies": "They are VASP's, all raised by 0.12 eV, which is our DFT code's difference from it on single points at a charge of 0, each with its own elements. That is because VASP's PAW files here are lighter."}, "values": {"host_band_gap_in_HSE06_eV": 5.49, "stable_charges": [0], "transition_levels": [], "formation_energy_with_fermi_level_at_valence_band_top_eV": {"0": 0.09}, "formation_energy_with_fermi_level_in_mid_gap_eV": 0.09, "growth_for_these_energies": {"favours_the_defect": "most", "chemical_potentials_from_elements_at_0_K_eV": {"Si": -3.78, "Ge": 0.0}, "in_equilibrium_with": ["solid SiO₂ from the Materials Project"]}}, "bader_charges": {"method": "Bader's partition of r²SCAN's density in our DFT code, on VASP's structures and spins, in units of e. They are usually much smaller than formal charges.", "by_the_cell's_charge": {"0": {"guest": 3.34, "atom_that_it_replaces": 2.53, "nearest_neighbours": [{"element": "O", "count": 4, "mean_charge": -1.48, "in_the_perfect_crystal": -1.27}]}}}, "second_code": {"method": "Our DFT code repeated the stable states in r²SCAN as single points on VASP's structures and spins, with its own PAW files and its own energies of the elements. It then searched each for a lower electronic state, with the spin free and the atoms held. The structures, the band edges, any change in a larger supercell and any hydrogen-like estimate are taken from the first calculation, so those aren't checked. For a localised carrier only the closed shell at its structure was repeated, since its energy is taken from that.", "formation_energy_from_the_elements_in_mid_gap": {"VASP_eV": -3.81, "dft_eV": -3.69, "difference_as_percent": 3.2}, "search_by_charge": {"0": "It found no state more than 0.05 eV lower."}}}, "HSE06": {"method": {"name": "HSE06 supercell at one k-point, with the atoms relaxed from where r²SCAN left them after a search in PBEsol, and corrected for its size, with r²SCAN's changes of energy in a larger supercell of 162 atoms", "program": "Our DFT code, after the semilocal runs in VASP 6.6.1, with our own scripts for the search, the relaxations and the size correction", "known_error": "As it's run here, against 18 measured levels of s and p elements on a site (13 in Si or Ge), this method was 0.08 eV off on average, or 9% of the gap (36% at worst), and mostly too high, where guessing mid-gap is 32% off. That passed our mark. The tests of the method as it's run here weren't blind: the calculation, and our rules for which values count, were refined after results on those cases had been seen, though nothing was fitted to them."}, "values": {"stable_charges": null, "transition_levels": null}}, "DD-RSH-CAM": {"method": {"name": "DD-RSH-CAM supercell at one k-point, with the atoms relaxed from where r²SCAN left them after a search in PBEsol, and corrected for its size, with r²SCAN's changes of energy in a larger supercell of 162 atoms", "program": "Our DFT code, after the semilocal runs in VASP 6.6.1, with our own scripts for the search, the relaxations and the size correction", "known_error": "As it's run here, against 16 measured levels of s and p elements on a site (13 in Si or Ge), this method was 0.10 eV off on average, or 10% of the gap (42% at worst), and mostly too high, where guessing mid-gap is 31% off. That passed our mark. It gave no value for 2 more. The tests of the method as it's run here weren't blind: the calculation, and our rules for which values count, were refined after results on those cases had been seen, though nothing was fitted to them."}, "values": {"host_band_gap_eV": 8.38, "stable_charges": null, "transition_levels": [{"charges": "+1/0", "above_valence_band_eV": null, "below_conduction_band_eV": null}]}}}, "agreement": "This defect has settled charges or levels only in r²SCAN, so no other functional confirms them.", "formation_energy_from_the_elements_in_mid_gap": {"about": "The guest comes from its element at 0 K, and any atom that it replaces returns to its own, so no compound limits their chemical potentials. The Fermi level is in the middle of HSE06's gap, and each method has its own lowest charge there. The elements have r²SCAN's structures and magnetic orders in each method, but for weak moments and moves worth under 0.05 eV, and any change that r²SCAN found in a larger supercell is added in each. Unless it's noted otherwise, the r²SCAN and rev-vdW-DF2 values are VASP's, shifted by our DFT code's difference from it on single points in r²SCAN. The HSE06 value comes from the same code and supercells as its levels, with no dispersion forces. The rev-vdW-DF2 value comes from single points in VASP on r²SCAN's structures and spins, at each charge within 0.5 eV of the lowest in r²SCAN. HSE06's and rev-vdW-DF2's formation energies haven't been checked against measurements.", "r²SCAN": {"program": "VASP, shifted towards our DFT code", "charge": 0, "energy_eV": -3.69}, "HSE06": {"no_value": "It isn't settled in this method."}, "rev-vdW-DF2": {"program": "VASP, shifted towards our DFT code", "charge": 0, "energy_eV": -3.56}, "agreement": {"on_the_sign": "they agree", "spread_eV": 0.13, "spread_as_percent_of_the_mean_size": 4}}, "explaining_quantities": {"about": "These are for the first supercell, and the charges that came out stable, except those whose energy is only an estimate. Each functional relaxes from the last one's structure, and stops once it's predicted to gain under 8 meV more (16 in r²SCAN, after its first step), so distances may be a few hundredths of an Å off its own minimum, or still the last one's. One k-point can split bonds that should be equal, by as much as 6% for a soft centre in a narrow gap, and so a splitting of that size doesn't show a real distortion. A guest's move off its site may be false too. Orbitals are Kohn–Sham ones at the supercell's one k-point, which misses the band edges, and count from that functional's own valence-band top with no correction for the cell's charge, so they aren't transition levels. The nearest atoms needn't all be bonded.", "host_band_edges_on_r²SCAN's_structure_with_the_mean_potentials_aligned": {"r²SCAN": {"valence_band_top_eV": 0.0, "conduction_band_bottom_eV": 4.24}, "HSE06": {"valence_band_top_eV": -0.88, "conduction_band_bottom_eV": 4.61}}, "host_static_permittivity_in_r²SCAN_principal_values": [5.9, 5.9, 6.0], "r²SCAN": {"moments_and_shares": "within VASP's atomic spheres", "nearest_atoms_of_the_replaced_atom_Å": {"O": [1.76, 1.76, 1.77, 1.77]}, "by_charge": {"+1": {"is_settled": false, "nearest_atoms_Å": {"O": [1.6, 1.6, 1.61, 1.72]}, "guest_off_its_site_Å": 0.1, "largest_move_of_a_host_atom_Å": 0.26, "percent_of_the_trapped_carrier_on_the_guest": 0}, "0": {"no_atom_moved_in_this_functional": true, "nearest_atoms_Å": {"O": [1.62, 1.62, 1.63, 1.63]}, "guest_off_its_site_Å": 0.03, "largest_move_of_a_host_atom_Å": 0.17, "the_cell's_moment_μB": 0, "highest_filled_orbital": {"eV": 0.07, "percent_on_the_guest": 0}, "lowest_empty_orbital": {"eV": 4.6, "percent_on_the_guest": 0}}}}, "HSE06": {"moments_and_shares": "Hirshfeld's and Voronoi's, in our DFT code", "nearest_atoms_of_the_replaced_atom_Å": {"O": [1.74, 1.74, 1.74, 1.74]}, "by_charge": {"0": {"is_settled": false, "nearest_atoms_Å": {"O": [1.62, 1.62, 1.62, 1.62]}, "guest_off_its_site_Å": 0.03, "largest_move_of_a_host_atom_Å": 0.15, "the_cell's_moment_μB": 0, "highest_filled_orbital": {"eV": 0.01, "percent_on_the_guest": 0}, "lowest_empty_orbital": {"eV": 6.17, "percent_on_the_guest": 0}}}}, "DD-RSH-CAM": {"moments_and_shares": "Hirshfeld's and Voronoi's, in our DFT code", "nearest_atoms_of_the_replaced_atom_Å": {"O": [1.71, 1.71, 1.72, 1.72]}, "by_charge": {"+1": {"is_settled": false, "nearest_atoms_Å": {"O": [1.57, 1.57, 1.57, 1.76]}, "guest_off_its_site_Å": 0.14, "largest_move_of_a_host_atom_Å": 0.24, "the_cell's_moment_μB": 1, "moment_on_the_guest_μB": 0.02, "highest_filled_orbital": {"eV": -0.06, "percent_on_the_guest": 0}, "lowest_empty_orbital": {"eV": 4.79, "percent_on_the_guest": 2}}, "0": {"is_settled": false, "nearest_atoms_Å": {"O": [1.6, 1.6, 1.6, 1.6]}, "guest_off_its_site_Å": 0.03, "largest_move_of_a_host_atom_Å": 0.15, "the_cell's_moment_μB": 0, "highest_filled_orbital": {"eV": 0.01, "percent_on_the_guest": 0}, "lowest_empty_orbital": {"eV": 8.99, "percent_on_the_guest": 0}}}}}, "structure": {"host": {"relaxed_in": "r²SCAN", "relaxed_by": "our DFT code", "cell": {"a": 4.988, "c": 5.674}, "sites": [["Ge", "3a", 0.4511, 0, "1/3"], ["O", "6c", 0.093, 0.6968, 0.4232]], "starting_structure": "a measured one from the Crystallography Open Database"}, "defect_in_r²SCAN": {"supercell_vectors_Å": [[-4.988, -8.639, 0.0], [-9.975, 0.0, 0.0], [0.0, 0.0, -11.349]], "the_16_nearest_atoms_from_the_guest_by_charge_Å": {"+1, not settled": [["O", -0.88, -1.24, 0.48], ["O", -0.87, 1.15, -0.69], ["O", 1.09, 0.42, 1.11], ["O", 1.06, -0.49, -1.26], ["Ge", -0.78, -2.39, 1.84], ["Ge", 1.73, 1.96, 1.75], ["Ge", -0.77, 2.35, -2.0], ["O", -1.61, 1.66, 2.28], ["Ge", 1.74, -2.1, -1.96], ["O", -1.62, -1.67, -2.46], ["O", 1.51, 3.05, 0.38], ["O", 1.52, -3.08, -0.54], ["O", 0.9, -2.61, 2.3], ["O", 0.9, 2.58, -2.47], ["O", -1.62, -1.67, 3.2], ["O", -1.63, 1.66, -3.37]], "0": [["O", -0.94, 1.23, -0.49], ["O", -0.94, -1.23, 0.5], ["O", 0.93, 0.41, 1.27], ["O", 0.92, -0.42, -1.28], ["Ge", -0.85, 2.33, -1.86], ["Ge", -0.85, -2.33, 1.86], ["Ge", 1.59, 1.93, 1.85], ["Ge", 1.59, -1.94, -1.85], ["O", -1.71, 1.68, 2.39], ["O", 1.43, 3.03, 0.48], ["O", 1.43, -3.04, -0.48], ["O", -1.71, -1.69, -2.39], ["O", 0.81, 2.6, -2.38], ["O", 0.81, -2.61, 2.38], ["O", -1.69, 1.66, -3.26], ["O", -1.69, -1.67, 3.27]]}}}, "notes": {"on all the methods": ["Charges from +2 to −2 were calculated, in a supercell of 72 atoms whose images lie 10.0 Å apart. There, at one mean-value k-point, away from Γ, VASP relaxed 26 defect structures with PBEsol, and then, with r²SCAN, the best at each charge that the defect held. A relaxation stops, often at its first step in the second functional, once it is predicted to gain under 4 meV more in the first or 8 meV in the second (16 after its first step), and that gain is counted. One that runs out of steps may have up to 50 meV left. The size correction (after Kumagai and Oba) uses a static permittivity of 5.9 to 6.0 by axis. Of the structures in PBEsol, 4 began from random distortions, at a charge of 0. Where PBEsol left other forms near the best there, the lowest few were relaxed in r²SCAN too. That stage found no clearly lower state that is counted.", "An electron that might trap itself beside it wasn't sought.", "Every value leaves out spin–orbit coupling, which in r²SCAN hardly changes the host's gap.", "The host was relaxed with its symmetry kept. On a coarser k-mesh that both codes took, VASP's gap with the supercell's PAW files differs from our DFT code's in HSE06 by −0.032 eV (−0.6%), and in DD-RSH-CAM by −0.039 eV (−0.5%).", "DD-RSH-CAM's share of exact exchange comes from the electronic permittivity in r²SCAN, and wasn't made self-consistent. Fitted to the screening in the random-phase approximation on r²SCAN's bands, its inverse range is 1.37 Å⁻¹.", "The search can still miss a lower structure. In 91 settled defects of a random sample, twelve further random starting structures at each charge that they held lowered the least energy at some Fermi level by over 0.1 eV in 11, in r²SCAN's first supercell. The median of those falls was 0.4 eV (17% of the gap), and the largest 1.9 eV. Counting unstable charges too, 27 of 424 states fell by over 0.1 eV. This record's values include no such further random structures.", "To scale any error here, 0.1 eV is 1.8% of this crystal's gap in HSE06. The tests and other runs of ours that the methods' notes cite mostly used earlier builds of the programs."], "on r²SCAN": ["Aligned by the mean electrostatic potential, HSE06's valence-band top lies 0.88 eV below r²SCAN's, and its conduction-band bottom 0.37 eV above r²SCAN's, whose gap is 4.24 eV with the supercell's settings. Unless it is said below, a deep level stays put while those edges move, so its depth changes by that edge's shift.", "With r²SCAN, VASP also relaxed the states that are stable or nearly so in a larger supercell, of 162 atoms whose images lie 14.3 Å apart, and corrected them likewise. That changed their energies by −0.02 eV at +1 with the hole trapped and 0.00 eV at 0. The results include those changes, while the structures and the relaxation that follows a capture are the first cell's. Any other charge takes the change of the nearest one that was repeated without a trapped carrier. Counting from the valence-band top, the first cell alone gave (+1/0) at 0.85 eV. Not all of that is settled.", "At a charge of 0, it has 4 O at 1.63 Å, where Ge had 4 O at 1.75 Å. At a charge of +1 the defect has the localised hole. 75% of its orbital is on one O, with 10% on another O nearby. The first O's bond to Si, of 1.63 Å, lengthens by 0.09 Å, and its bond to Ge, of 1.75 Å, lengthens by 0.13 Å.", "The following capture's numbers are only for information, and aren't settled, since the energy of one of its two charges isn't. At a charge of +1 the defect can capture an electron from the conduction-band bottom, which frees 4.63 eV. The atoms then move, by 2.5 amu^½ Å in mass-weighted distance, and give 1.22 eV to phonons, so the emission peaks at 3.41 eV. Of that relaxation, 0.32 eV is the correction for the cell's size, mostly for the ions' polarisation beyond it. The motion and its forces are only those within the cell. By the forces that set off that motion, the phonons' mean energy is 72 meV, and so the Huang–Rhys factor is 17. That makes the band 0.70 eV wide at half its height in the cold, and 0.74 eV at 300 K. The two states' parabolas cross 2.4 eV up, which is the classical barrier to capture without light. Any error in HSE06's gap passes into these energies.", "A hole traps itself beside it by 0.86 eV, and in the perfect crystal by 0.81 eV, so the defect hardly binds it, and the energy and levels at a charge of +1 aren't counted.", "These numbers aren't settled, and are only for information. With the Fermi level at the valence-band top, the formation energy came out at −0.77 eV at a charge of +1. A localised carrier's energy is from an orbital of the distorted cell without it, and moves with its band edge from r²SCAN to HSE06. Counted from the valence-band top, the runs put the level (+1/0) at 0.86 eV.", "O₂ is taken as no richer than at 1000 K and 1 bar, and all else is at 0 K.", "HSE06 often makes so wide a gap too narrow, by a few tenths of an eV or, in the widest, by over 2 eV, so levels may lie further from one edge or both than is given, and one just inside the true gap may be missed. The edges' error also passes into the formation energies of charged states, and of those with a shallow or localised carrier.", "The chemical potentials rest on energies at 0 K in r²SCAN, by our DFT code, of the elements, the host and any competing phases, each relaxed within its symmetry and searched for lower magnetic states in small cells. Those phases were picked from lists of known and predicted crystals by earlier calculations and learned potentials' estimates, so one may have been missed. Unmeasured cells that seem to be only the host with a little of the guest weren't counted.", "The formation energy depends only on the difference between the two chemical potentials, and other pairs may give the same.", "Only the nearest neighbours are listed, so longer bonds may be left out."], "on HSE06": ["Our DFT code then relaxed the perfect cell and two of the defect's structures in HSE06, on the same lattice. The perfect cell's atoms moved by up to 0.06 Å, which gained 0.86 eV, and the defect's structures were given the same moves beforehand. The valence-band top and the gap of 5.58 eV are HSE06's by our DFT code for the crystal's own cell, whose atoms were relaxed likewise, but on a k-mesh and with its symmetry kept. That widened the gap by 0.10 eV.", "At each structure's end our DFT code searched for a lower electronic state, with the net spin free. The atoms were held in that search, so it can miss a state that is lower only once they have moved. For the states that count it found none more than 0.03 eV lower.", "With r²SCAN, VASP also relaxed the states that are stable or nearly so in a larger supercell, of 162 atoms whose images lie 14.3 Å apart, and corrected them likewise. That changed their energies by −0.02 eV at +1 and 0.00 eV at 0. HSE06 wasn't run in that cell, and its energies at those charges are given the same changes. Any other charge takes the change of the nearest one that was repeated without a trapped carrier. Where its own hole is spread and not trapped, that state takes the change of the one without it.", "Its levels in HSE06 aren't settled, since the study in r²SCAN, with self-interaction taken out, traps a hole on it, and the hybrid binds it less than that study does, and by under 0.6 eV if at all, starting from a structure from that study.", "Counting from the valence-band top, the study from r²SCAN's energies, in HSE06's gap of 5.49 eV on r²SCAN's structure, has (+1/0) at 0.86 eV. That study's energy at a charge of +1 isn't plain r²SCAN's, whose self-interaction tends to spread a carrier. The trapped hole's energy is taken from its orbital, as calculated in the same structure without that carrier. Not all of that study's levels are settled.", "These further numbers aren't settled. By HSE06's own states, at +1 and 0, (+1/0) lies 0.03 eV above the valence-band top."], "on DD-RSH-CAM": ["Our DFT code then relaxed the perfect cell and two of the defect's structures in DD-RSH-CAM, on the same lattice. The perfect cell's atoms moved by up to 0.12 Å, which gained 3.44 eV, and the defect's structures were given the same moves beforehand. The valence-band top and the gap of 8.38 eV are DD-RSH-CAM's by our DFT code for the crystal's own cell, whose atoms were relaxed likewise, but on a k-mesh and with its symmetry kept. That widened the gap by 0.43 eV. DD-RSH-CAM's share of exact exchange falls from 100% at short range to 34% at long range, which is the inverse of the crystal's electronic permittivity, and is half way between at 0.3 Å.", "The study in r²SCAN has these doubts. A hole traps itself beside it by 0.86 eV, and in the perfect crystal by 0.81 eV, so the defect hardly binds it, and the energy and levels at a charge of +1 aren't counted. The hybrid started only from its structures, so a level beside a charge of +1 isn't settled here either.", "At each structure's end our DFT code searched for a lower electronic state, with the net spin free. The atoms were held in that search, so it can miss a state that is lower only once they have moved. For the states that count it found none more than 0.03 eV lower.", "With r²SCAN, VASP also relaxed the states that are stable or nearly so in a larger supercell, of 162 atoms whose images lie 14.3 Å apart, and corrected them likewise. That changed their energies by −0.02 eV at +1 and 0.00 eV at 0. DD-RSH-CAM wasn't run in that cell, and its energies at those charges are given the same changes. Any other charge takes the change of the nearest one that was repeated without a trapped carrier. Where its own hole is spread and not trapped, that state takes the change of the one without it.", "As the Fermi level rises through the gap, the defect's charge seems to go from +1 to 0. (+1/0) isn't settled, and came out 1.75 eV above the valence-band top and 6.63 eV below the conduction-band bottom. No negative state was found to be stable in the gap.", "Counting from the valence-band top, the study from r²SCAN's energies, in HSE06's gap of 5.5 eV, has (+1/0) at 0.86 eV. That puts (+1/0) 4.63 eV below HSE06's conduction-band bottom. That study's energy at a charge of +1 isn't plain r²SCAN's, whose self-interaction tends to spread a carrier. The trapped hole's energy is taken from its orbital, as calculated in the same structure without that carrier. Not all of that study's levels are settled.", "At a charge of 0, it has 4 O at 1.60 Å, where Ge had 4 O at 1.70 Å. At a charge of +1, with one unpaired electron and 88% of the atoms' spin on one O, it has 4 O at 1.57 to 1.76 Å, where Ge had 4 O at 1.70 Å.", "The defect's own relaxation in DD-RSH-CAM gained 0.14 eV at +1 and 0.05 eV at 0. With self-interaction taken out, the study in r²SCAN traps a hole 0.86 eV from the valence-band top, at a charge of +1. Methods can differ by half an eV or more on such a carrier, even on one structure.", "The following capture's numbers are only for information, and aren't settled, since its level isn't. At a charge of +1 the defect can capture an electron from the conduction-band bottom, which frees 6.63 eV. The atoms then move, by 2.7 amu^½ Å in mass-weighted distance, and give 1.86 eV to phonons, so the emission peaks at 4.77 eV. Of that relaxation, 0.35 eV is the correction for the cell's size, mostly for the ions' polarisation beyond it. The motion and its forces are only those within the cell. By the forces that set off that motion, the phonons' mean energy is 74 meV, and so the Huang–Rhys factor is 25. That makes the band 0.87 eV wide at half its height in the cold, and 0.92 eV at 300 K. The two states' parabolas cross 3.1 eV up, which is the classical barrier to capture without light. Any error in DD-RSH-CAM's gap passes into these energies.", "In our tests on oxides of Zn, Cd or main-group metals, DD-RSH-CAM's gap was usually wider than the measured one, in nine of them by 0.7 eV on average. So this gap may be too wide, and levels may lie nearer one edge or both than is given.", "The search can miss holes that are trapped on separate anions, and the hybrid was given a further start for them only where its notes say so, on one choice of atoms. So a state with several holes may lie lower than any here, by some tenths of an eV or more, which would move or add levels on the valence band's side.", "Only the nearest neighbours are listed, so longer bonds may be left out."]}, "run_times": ["HSE06 single point, with a search for lower states, in our DFT code (72 atoms): 205 s on 8 vCPUs (AMD EPYC).", "HSE06 relaxation, with a search for lower states, in our DFT code, 3 runs (72 atoms): 194 to 608 s each on 8 vCPUs (AMD EPYC, Intel Xeon).", "HSE06 band edges of the host in our DFT code (9 atoms): 13 s on 16 vCPUs (AMD EPYC).", "HSE06 relaxation of the host's own cell in our DFT code (9 atoms): 27 s on 8 vCPUs (AMD EPYC).", "HSE06 band edges of the host in our DFT code (9 atoms): 71 s on 8 vCPUs (Intel Xeon).", "DD-RSH-CAM single point, with a search for lower states, in our DFT code, 2 runs (72 atoms): 320 to 363 s each on 8 vCPUs (AMD EPYC, Intel Xeon).", "DD-RSH-CAM relaxation, with a search for lower states, in our DFT code, 3 runs (72 atoms): 320 to 2,986 s each on 8 vCPUs (AMD EPYC, Intel Xeon).", "DD-RSH-CAM band edges of the host in our DFT code (9 atoms): 24 s on 16 vCPUs (AMD EPYC).", "DD-RSH-CAM relaxation of the host's own cell in our DFT code (9 atoms): 123 s on 8 vCPUs (Intel Xeon).", "DD-RSH-CAM band edges of the host in our DFT code (9 atoms): 52 s on 8 vCPUs (Intel Xeon).", "r²SCAN single point, with a search for lower states, in our DFT code, 3 runs (72 atoms): 39 to 118 s each on 8 vCPUs (AMD EPYC, Intel Xeon).", "r²SCAN single point of a reference in our DFT code, 2 runs (2 atoms): 3 to 4 s each on 8 vCPUs (AMD EPYC)."]}